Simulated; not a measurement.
{"formula": "Ti2NiAl", "space_group": "I4/mmm", "property": "Bader charges", "method": {"name": "r²SCAN, with Bader's analysis of the density", "program": "our DFT code", "known_error": "In our tests on over 100 crystals, our DFT code's and VASP's mean charges of an element differed by 0.01 e in the median, and by about 0.3 e at most, in perchlorates, where our DFT code's match a calculation with all the electrons."}, "notes": ["Sites are numbered by element in the order of the structure's list, and are given only where an element's atoms differ by 0.05 e or more.", "A Bader charge is not an oxidation state: in a salt it's usually smaller, and in an alloy it also counts how the atoms share the space.", "Our own script averages the atoms' charges, and gives any maximum of the density on a bond between two like atoms of a non-metal or metalloid to those atoms.", "Electrons between the atoms, as in an electride, count as an atom's unless the density has a maximum there.", "The remaining notes are on the crystal's structure and ground state.", "r²SCAN can give a metal moments that are too large, or that the real one lacks, and can choose the wrong order."], "values": {"mean_charges_e": {"Ti": 0.68, "Ni": -1.7, "Al": 0.34}, "charges_of_unlike_sites_e": {"Ti1": 0.42, "Ti2": 0.94}, "mean_basin_volumes_Å3": {"Ti": 13.3, "Ni": 18.2, "Al": 13.5}}, "structure": {"cell": {"a": 4.165, "c": 13.441}, "sites": [["Ti", "4c", 0, 0.5, 0], ["Ti", "4e", 0, 0, 0.1396], ["Ni", "4d", 0, 0.5, 0.25], ["Al", "4e", 0, 0, 0.3548]], "relaxed_in": "r²SCAN", "starting_structure": "a calculated one from the Alexandria database"}, "ground_state": {"method": "r²SCAN", "program": "our DFT code", "energy_above_hull_meV_per_atom": 24, "magnetic_order": "antiferromagnetic"}, "run_times": {"this_property": ["Our DFT code, r²SCAN single point with Bader charges (8 atoms, 800 k-points, spin-polarised): 30 s on 16 vCPUs (AMD EPYC)."]}}